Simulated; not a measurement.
{"material": "amorphous SiO₂/largely crystalline HfO₂ with an oxide layer of 50% Dy and 50% In, at 3.6×10¹⁴ cations/cm²", "family": "thinner and thicker dipole layers between amorphous silica and largely crystalline hafnia", "design": {"dopant": "Dy", "codopant": "In", "share": 50, "cations": 4}, "added_cations_1e14_per_cm2": {"Dy": 1.81, "In": 1.81}, "method": "Learned potentials made this structure. NEP89 quenched the two films, and PET-MAD relaxed them, and then, with every mass set to 25 u, melted the middle of the stack at 5000 K, held it at 3200 K for 4.5 ps, cooled it to 1400 K in 9 ps and then to 100 K, and relaxed it. r²SCAN in our DFT code at 500 eV (PAW, Γ point, dipole correction) then relaxed it for up to 12 steps, towards 0.12 eV/Å. Atoms tagged 0 stayed where the potentials put them, and those tagged 2 moved as one body. The undoped stacks' and crystalline oxides' values were calculated beforehand in our DFT code, with the same PAW files. A threshold shift is the vacuum step of a blank, which is the same stack with a layer of HfO₂, less this stack's. The learned potential is poor for open 4f shells, so it melted Y in place of Dy, and only the DFT relaxation tells the two apart. There Dy is trivalent, with its 4f electrons held in the core, so their levels are left out of the gap. The blank's layer has as many cations as this one. What HSE06 adds to the blank is taken from a blank with eight. No cell was tested for whether bonds still join the silica to the hafnia.", "check_against_measurements": "At this dose the method failed its check. With La, Al and Y, mean shifts from the blank were 0.165 V off, where predicting no shift gives 0.166, though the three came out in the measured order. From the stack with no layer, which wasn't the check's zero, they were 0.05 V off. The measured values were interpolated or scaled from other doses, and the other elements and quantities are unchecked at this one. Measured with Dy alone, in other stacks: about −0.25 V from a 1 nm cap, of which an unknown share reached the interface (Van Elshocht et al., Journal of Vacuum Science and Technology B 27, 209, 2009). No measured shift was compared for In.", "limits": "There is no silicon channel, gate metal or fixed charge, and the layer was put at the interface by hand. The potentials have no explicit long-range electrostatics. PET-MAD's energies favour large dipoles more than r²SCAN's do, so it probably exaggerates differences between layers. The slab's free faces can set its gap. The melt's height is fixed by an assumed volume for each oxide, which the added thickness mostly repeats.", "note": "This is one small glass. Its step scatters from glass to glass by 0.6 to 1.2 V, depending on the layer, so only the mean of many is a prediction. A state's shares are as our DFT code divides it among the atoms, and another division would give other shares.", "caution": "Some of these results are doubtful; see the notes after them.", "zero_of_the_shifts": "The blank only adds HfO₂ to HfO₂, which should shift nothing, yet its vacuum step lies 0.21 ± 0.05 V from that of the stack with no layer, for an unknown cause. So the zero of these shifts is unsure by about that much, and those from the blank were mostly more negative than the measured ones. This layer's mean shift is negative from the blank and positive from the stack with no layer, so the calculation doesn't show which way it moves a threshold.", "threshold_shift_of_all_cells_V": {"mean": -0.118, "standard_error": 0.064, "cells": 128, "mean_from_the_stack_with_no_layer": 0.095}, "r2SCAN": {"vacuum_step_hafnia_less_silica_eV": -1.202, "slab_gap_eV": 3.755, "highest_filled_state_shares": {"O": 0.95, "Si": 0.0, "Hf": 0.05, "In": 0.0, "Dy": 0.0}, "lowest_empty_state_shares": {"O": 0.58, "Si": 0.04, "Hf": 0.09, "In": 0.28, "Dy": 0.02}, "threshold_shift_V": -0.47, "largest_force_left_eV_per_angstrom": 0.053, "dopants": {"Dy": {"effective_coordination_number": 6.73, "oxygen_bond_angstrom": 2.334, "share_of_its_oxygens_on_Si": 0.31, "share_of_its_oxygens_on_Hf": 0.69}, "In": {"effective_coordination_number": 3.73, "oxygen_bond_angstrom": 2.062, "share_of_its_oxygens_on_Si": 0.62, "share_of_its_oxygens_on_Hf": 0.38}}, "Si_O_Si_bridges": 45, "oxygens_on_one_Si": 7, "O_O_bonds": 0}, "structure_from_the_learned_potentials": {"cell_angstrom": [10.5, 10.5, 28.0], "elements": "O Si O O O O O O O O O O O Si Si Si O O Si Si O O O O Si Si O Si Si O Si O Si O O O O Si O Si Si O O O Si O O O O O Si O O O O O O O Si O Si O Si O O Si Si Si Si O O O Hf O O Hf Hf O O O O O O O O O O O O Hf O O O Hf O Hf O O O O O O Hf O Hf O O Hf Hf Hf O O Hf O O O Hf Hf O O O O Hf O Hf Hf O Hf O Hf O Hf O O Hf Hf O O O Hf O O O Hf O In Dy Dy O O O O In O", "tags": "0110011100010000110011011111000110010011100000101001011000011110001100111112112222211121222111121121222111221121222211221121212211222112221112121111111111", "positions_angstrom": [[9.02, 7.674, 6.259], [9.899, 8.228, 11.326], [3.061, 7.282, 11.072], [6.569, 7.898, 8.869], [5.704, 0.952, 7.911], [1.792, 8.867, 12.772], [7.379, 8.904, 18.912], [2.566, 1.782, 9.862], [7.184, 9.766, 6.322], [5.627, 4.313, 5.693], [6.888, 3.154, 7.578], [1.135, 3.142, 11.675], [9.786, 10.264, 6.219], [10.114, 6.482, 6.597], [3.222, 9.884, 6.54], [6.782, 3.162, 5.95], [10.042, 7.438, 12.757], [2.116, 6.78, 13.661], [4.653, 4.762, 6.959], [9.652, 3.538, 6.234], [5.709, 6.027, 10.582], [0.465, 7.737, 10.252], [3.261, 10.345, 8.091], [5.692, 2.647, 9.964], [5.816, 5.489, 12.113], [1.822, 6.871, 10.12], [2.021, 9.82, 10.323], [0.844, 7.913, 13.814], [9.175, 4.836, 8.856], [6.327, 1.685, 5.459], [5.993, 0.391, 6.387], [7.191, 10.172, 10.403], [1.35, 10.032, 11.788], [0.166, 2.249, 6.092], [3.303, 5.57, 6.534], [2.176, 3.767, 16.989], [5.41, 5.811, 7.925], [2.508, 6.942, 6.951], [7.518, 9.818, 13.073], [5.368, 2.613, 11.544], [7.702, 8.872, 9.555], [2.224, 7.022, 8.544], [3.272, 8.268, 6.459], [9.987, 6.098, 8.189], [8.67, 9.215, 6.75], [1.891, 0.118, 5.918], [8.428, 7.986, 10.722], [4.352, 3.371, 7.795], [6.155, 3.888, 12.187], [10.084, 5.055, 5.787], [0.534, 0.724, 6.622], [9.652, 4.289, 10.28], [1.067, 7.062, 6.24], [1.923, 0.924, 12.332], [4.324, 8.362, 13.211], [8.748, 9.251, 8.371], [8.274, 3.358, 5.378], [9.363, 3.619, 7.817], [5.638, 2.512, 8.384], [3.805, 2.781, 11.895], [7.336, 0.435, 11.85], [4.384, 5.803, 12.788], [0.254, 4.455, 11.445], [4.597, 10.316, 5.819], [0.81, 0.624, 8.251], [6.348, 6.304, 9.125], [2.38, 2.19, 11.427], [3.381, 7.126, 12.682], [2.168, 0.381, 9.141], [7.698, 5.417, 9.12], [9.888, 4.564, 12.846], [1.348, 5.464, 10.797], [0.488, 7.558, 17.117], [0.1, 9.395, 14.387], [5.426, 1.24, 16.787], [2.116, 0.811, 22.189], [2.114, 10.292, 18.422], [0.321, 6.123, 18.56], [3.865, 7.21, 22.621], [3.865, 10.017, 22.562], [7.364, 10.019, 22.57], [7.367, 1.96, 22.62], [3.866, 4.768, 22.567], [3.852, 3.673, 18.988], [7.348, 3.707, 18.835], [7.347, 6.222, 18.727], [9.105, 4.814, 20.613], [2.143, 8.93, 16.955], [9.114, 7.536, 20.806], [9.114, 0.814, 22.192], [5.614, 10.062, 20.608], [7.829, 4.051, 14.827], [5.579, 8.989, 16.976], [5.674, 10.428, 18.362], [0.351, 8.875, 18.886], [2.116, 6.062, 22.194], [5.585, 6.516, 16.906], [5.376, 3.804, 16.909], [9.104, 10.063, 20.608], [7.613, 8.01, 15.063], [7.363, 4.77, 22.575], [5.614, 4.814, 20.613], [5.616, 0.813, 22.193], [7.559, 0.897, 18.184], [5.632, 5.047, 18.466], [3.916, 6.226, 18.821], [3.865, 1.958, 22.619], [0.366, 3.399, 21.094], [0.578, 2.576, 17.368], [2.176, 5.121, 18.514], [2.113, 4.81, 20.611], [8.612, 1.262, 15.113], [3.867, 8.648, 21.091], [2.116, 2.284, 20.802], [5.616, 7.535, 20.808], [2.113, 10.059, 20.606], [3.891, 7.671, 17.382], [9.026, 5.008, 18.44], [0.363, 10.018, 22.559], [0.366, 7.21, 22.619], [9.106, 9.14, 16.822], [2.167, 1.26, 16.929], [0.366, 8.647, 21.09], [0.193, 0.922, 18.447], [7.365, 3.404, 21.097], [9.086, 10.195, 18.566], [7.367, 7.212, 22.622], [3.866, 3.399, 21.093], [0.486, 3.651, 19.01], [8.817, 9.805, 14.868], [0.367, 1.959, 22.619], [9.114, 6.064, 22.197], [5.618, 2.286, 20.808], [8.919, 6.366, 16.808], [7.262, 7.637, 17.23], [5.616, 6.063, 22.198], [9.116, 2.287, 20.806], [0.364, 4.768, 22.565], [3.828, 8.932, 18.945], [3.874, 2.412, 17.365], [2.242, 6.49, 16.974], [2.115, 7.533, 20.804], [3.883, 0.935, 18.78], [7.365, 8.653, 21.094], [5.915, 1.208, 12.134], [6.247, 8.17, 13.522], [7.267, 2.615, 16.631], [8.818, 5.972, 14.42], [6.988, 6.3, 12.914], [9.363, 3.524, 17.0], [10.227, 9.818, 11.573], [8.494, 1.542, 11.955], [8.661, 2.821, 13.485], [0.195, 7.102, 15.146]]}, "structure_after_r2SCAN": {"cell_angstrom": [10.5, 10.5, 28.0], "elements": "O Si O O O O O O O O O O O Si Si Si O O Si Si O O O O Si Si O Si Si O Si O Si O O O O Si O Si Si O O O Si O O O O O Si O O O O O O O Si O Si O Si O O Si Si Si Si O O O Hf O O Hf Hf O O O O O O O O O O O O Hf O O O Hf O Hf O O O O O O Hf O Hf O O Hf Hf Hf O O Hf O O O Hf Hf O O O O Hf O Hf Hf O Hf O Hf O Hf O O Hf Hf O O O Hf O O O Hf O In Dy Dy O O O O In O", "tags": "0110011100010000110011011111000110010011100000101001011000011110001100111112112222211121222111121121222111221121222211221121212211222112221112121111111111", "positions_angstrom": [[9.02, 7.674, 6.259], [9.924, 8.248, 11.307], [3.124, 7.277, 11.033], [6.569, 7.898, 8.869], [5.704, 0.952, 7.911], [1.865, 8.852, 12.712], [7.524, 9.008, 18.773], [2.593, 1.774, 9.858], [7.184, 9.766, 6.322], [5.627, 4.313, 5.693], [6.888, 3.154, 7.578], [1.152, 3.126, 11.644], [9.786, 10.264, 6.219], [10.114, 6.482, 6.597], [3.222, 9.884, 6.54], [6.782, 3.162, 5.95], [10.08, 7.462, 12.735], [2.17, 6.769, 13.595], [4.653, 4.762, 6.959], [9.652, 3.538, 6.234], [5.722, 6.022, 10.581], [0.494, 7.726, 10.254], [3.261, 10.345, 8.091], [5.704, 2.655, 9.961], [5.862, 5.494, 12.111], [1.859, 6.872, 10.118], [2.033, 9.816, 10.311], [0.921, 7.915, 13.76], [9.175, 4.836, 8.856], [6.327, 1.685, 5.459], [5.993, 0.391, 6.387], [7.173, 10.184, 10.367], [1.391, 10.038, 11.781], [0.166, 2.249, 6.092], [3.303, 5.57, 6.534], [2.323, 3.864, 16.822], [5.41, 5.811, 7.925], [2.508, 6.942, 6.951], [7.586, 9.86, 13.009], [5.393, 2.628, 11.541], [7.699, 8.876, 9.548], [2.224, 7.022, 8.544], [3.272, 8.268, 6.459], [9.987, 6.098, 8.189], [8.67, 9.215, 6.75], [1.891, 0.118, 5.918], [8.448, 8.013, 10.715], [4.352, 3.371, 7.795], [6.2, 3.892, 12.176], [10.084, 5.055, 5.787], [0.534, 0.724, 6.622], [9.682, 4.308, 10.273], [1.067, 7.062, 6.24], [1.977, 0.924, 12.331], [4.389, 8.35, 13.181], [8.748, 9.251, 8.371], [8.274, 3.358, 5.378], [9.363, 3.619, 7.817], [5.638, 2.512, 8.384], [3.828, 2.801, 11.893], [7.356, 0.468, 11.795], [4.424, 5.786, 12.778], [0.304, 4.464, 11.419], [4.597, 10.316, 5.819], [0.81, 0.624, 8.251], [6.348, 6.304, 9.125], [2.412, 2.193, 11.419], [3.448, 7.12, 12.643], [2.168, 0.381, 9.141], [7.698, 5.417, 9.12], [9.96, 4.593, 12.821], [1.41, 5.451, 10.774], [0.637, 7.66, 17.008], [0.243, 9.424, 14.348], [5.572, 1.316, 16.63], [2.268, 0.918, 22.028], [2.257, 10.404, 18.257], [0.454, 6.215, 18.409], [4.017, 7.316, 22.46], [4.017, 10.123, 22.401], [7.516, 10.125, 22.409], [7.519, 2.067, 22.459], [4.018, 4.874, 22.406], [3.997, 3.772, 18.824], [7.497, 3.793, 18.663], [7.478, 6.315, 18.62], [9.258, 4.92, 20.452], [2.282, 9.026, 16.81], [9.267, 7.642, 20.645], [9.267, 0.92, 22.031], [5.766, 10.168, 20.447], [7.88, 4.08, 14.723], [5.731, 9.08, 16.818], [5.811, 10.518, 18.207], [0.499, 8.985, 18.74], [2.268, 6.168, 22.033], [5.732, 6.6, 16.761], [5.524, 3.891, 16.762], [9.257, 10.169, 20.447], [7.743, 8.065, 14.96], [7.516, 4.876, 22.414], [5.767, 4.92, 20.452], [5.769, 0.919, 22.032], [7.696, 0.99, 18.049], [5.769, 5.138, 18.312], [4.061, 6.326, 18.67], [4.018, 2.064, 22.459], [0.518, 3.505, 20.933], [0.721, 2.677, 17.172], [2.321, 5.204, 18.351], [2.265, 4.916, 20.45], [8.758, 1.309, 14.987], [4.02, 8.754, 20.93], [2.268, 2.39, 20.641], [5.768, 7.641, 20.647], [2.265, 10.165, 20.446], [4.036, 7.76, 17.238], [9.164, 5.09, 18.287], [0.516, 10.124, 22.398], [0.519, 7.316, 22.459], [9.232, 9.199, 16.701], [2.322, 1.348, 16.766], [0.518, 8.753, 20.929], [0.332, 1.02, 18.253], [7.518, 3.51, 20.936], [9.229, 10.306, 18.417], [7.519, 7.318, 22.461], [4.019, 3.505, 20.932], [0.642, 3.73, 18.834], [8.946, 9.852, 14.757], [0.52, 2.065, 22.458], [9.266, 6.17, 22.036], [5.77, 2.392, 20.647], [8.998, 6.411, 16.677], [7.403, 7.718, 17.126], [5.769, 6.169, 22.037], [9.268, 2.393, 20.645], [0.517, 4.874, 22.404], [3.987, 9.043, 18.78], [4.021, 2.501, 17.195], [2.384, 6.59, 16.841], [2.268, 7.639, 20.643], [4.027, 1.044, 18.623], [7.517, 8.759, 20.933], [5.935, 1.224, 12.132], [6.319, 8.213, 13.488], [7.397, 2.698, 16.52], [8.884, 6.007, 14.37], [7.032, 6.319, 12.892], [9.517, 3.636, 16.824], [10.266, 9.833, 11.568], [8.503, 1.588, 11.833], [8.693, 2.859, 13.371], [0.289, 7.112, 15.084]]}, "notes_on_the_results": {"known_limit": "Where our DFT code holds a lanthanide's 4f shell in the core, it uses pslibrary's PAW files with an added f projector. That projector was set by agreement with VASP, so a repeat in VASP isn't wholly independent. "}, "run_times": ["melt and quench of 2 cells with the learned potential PET-MAD, 64 runs (154 atoms): 1,740 to 5,097 s each on 4 vCPUs (AMD EPYC, Intel Xeon).", "r²SCAN relaxation in our DFT code, 128 runs (154 atoms): 79 to 1,364 s each on 16 vCPUs (AMD EPYC, Intel Xeon).", "HSE06 single point in our DFT code, 4 runs (154 atoms): 399 to 471 s each on 16 vCPUs (AMD EPYC)."]}